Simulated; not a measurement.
{"formula": "NiIrF6", "space_group": "P-31c", "property": "magnetic ground state among collinear orders", "method": {"name": "r²SCAN+U (U = 2.4 eV on Ni)", "program": "The DFT code, and the DFT code for spin–orbit coupling, in r²SCAN's locally collinear form", "known_error": "On oxides and halides with a U in our tests, it told rightly whether a magnet has a net moment or is an antiferromagnet in 158 of 184, missed measured ordered moments by 0.3 μB on average, and gave an order to 10 of 11 that really have none. Its competing phases and elements may have used any of our builds. Put on one zero, their energies agreed within 0.13 meV per atom in nine of ten, but about one magnetic run in fifty ended in another state."}, "notes": ["The moments are spins alone, and a site's is that within a sphere whose radius is about 0.4 of its atom's shortest bond. That holds only a third to three quarters of a 4d or 5d ion's spin.", "The values with spin–orbit coupling rest on a further run, with no atom moved and the spins started along c. All the others leave it out.", "The magnetic orders were compared without spin–orbit coupling, which is strong on Ir, and can change which is lowest."], "caution": "Some of these results are doubtful; see the notes after them.", "structure": {"cell": {"a": 4.877, "c": 9.209}, "sites": [["Ni", "2c", "1/3", "2/3", 0.25], ["Ir", "2b", 0, 0, 0], ["F", "12i", 0.0053, 0.3258, 0.124]], "relaxed_in": "r²SCAN+U (U = 2.4 eV on Ni)", "starting_structure": "a calculated one from the Alexandria database"}, "values": {"magnetic_order": "ferromagnetic", "kind_of_order_is_decided_in_this_method": true, "net_moment_μB_per_formula_unit": 3.0, "magnetisation_T": 0.37, "site_moments_μB": {"Ni": 1.76, "Ir": 0.53, "F": 0.06}, "with_spin_orbit": {"sizes_of_spin_moments_μB": {"Ni": 1.75, "Ir": 0.03}, "net_spin_moment_μB_per_formula_unit": 2.03}, "without_it_on_the_same_k_points": {"sizes_of_spin_moments_μB": {"Ni": 1.76, "Ir": 0.54}, "net_spin_moment_μB_per_formula_unit": 3.0}, "list_of_orders": [{"order": "parallel spins", "energy_meV_per_magnetic_atom": 0}, {"order": "spins opposed in 1/4 of the Ir–Ni pairs at 3.64 Å and half of the Ir–Ir pairs at 4.60 Å", "energy_meV_per_magnetic_atom": 3.5}, {"order": "spins opposed in 1/3 of the Ir–Ni pairs at 3.64 Å and none of the Ir–Ir pairs at 4.60 Å", "energy_meV_per_magnetic_atom": 4.6}, {"order": "Ir opposed to Ni (spins opposed in all of the Ir–Ni pairs at 3.64 Å and none of the Ir–Ir pairs at 4.60 Å)", "energy_meV_per_magnetic_atom": 12.6}]}, "ground_state": {"method": "r²SCAN+U", "program": "The DFT code, and the DFT code for spin–orbit coupling, in r²SCAN's locally collinear form", "energy_above_hull_meV_per_atom": 9}, "notes_on_the_results": {"notes": ["By their coarse meshes of k-points, the list's energies can be several meV off.", "The crystal lies 9 meV per atom above another structure of this formula, one built by analogy with a form of NiRhF₆, in space group R-3.", "This is the lowest state found from 11 collinear starts. The list's distances and energies, per Ni or Ir atom, are from rougher runs with fewer k-points, on the structure relaxed from parallel spins. With the full k-points, and relaxed only where that promised a gain, the best other state lies 3.5 meV per Ni or Ir atom higher. The list leaves out further states, from +5.8 up.", "The electrons with a U may settle in several states, and this is the lowest that a search found in this cell.", "The crystal has moments on Ir, which has no U, and in our tests on such compounds the gap in r²SCAN+U was typically a third of HSE06's.", "That build's U acts on slightly different orbitals, and its runs started from the ground state's moments, but not from its filling of the orbitals. The two runs' gaps are 0.54 eV with the coupling and 0.49 eV without it, and the gap that is given adds that change to the ground state's own.", "With spin–orbit coupling, Ir's spin density can point many ways within each atom, and r²SCAN has no unique form for that. The run with it takes the locally collinear form, which follows the spin's direction at each point. The gap and Ir's spin can depend strongly on that choice, and on the code. The projected form, which is the DFT code's default and takes only the spin along one axis, tends to give narrower gaps, and the multicollinear form wider ones. None is known to be the most accurate.", "The integral of the spin density's size, whatever its direction, is 3.00 μB per formula unit with the coupling and 3.09 without it."]}}